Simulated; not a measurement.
{"formula": "Rb2Cd2Be3F12", "space_group": "P2_13", "property": "orbital make-up of the electronic states", "method": {"name": "r²SCAN, with Löwdin's projections of the states", "program": "our DFT code", "known_error": "In our tests on 61 crystals, our DFT code and VASP agreed within 0.05 eV on a centre and 1 point on a share nine times in ten, but another choice of orbitals often changes a share by 10 to 60% of itself, and typically moves a centre by 0.1 eV, or by 0.3 for an early metal's d and 0.7 for a metal's p."}, "notes": ["Our DFT code projects the states on free atoms' orbitals, made orthogonal by Löwdin's method, and our own script averages over energy, so counts and shares are approximate.", "A shell's centre is the mean energy of the middle 80% of its filled states, over all its element's atoms, and its marks are the means around their 10% and 90% points. Its count includes its share of the bonds, so a formally empty shell has one too.", "What a shell has below the lowest energy that is counted, as in the 2s bands of N, O and F, is left out, so its count can be short.", "In our tests against measurement (in arXiv:1505.05245 and arXiv:2007.11150), r²SCAN put the d states of Zn and Cd 1.6 to 3.2 eV too high.", "Energies are from the valence-band top, and states are counted down to −12 eV, or −17 for Rb 4p and Cd 4d. A shell may have gaps between its marks, so its centre is a mean and needn't be a level. Weight in a distant band can pull a mark far out, and the centre too.", "The shares of the highest filled and the lowest empty state are means over any states that are degenerate with them. Those within 0.3 eV can differ, since a flatter band nearby can outweigh that state.", "These states are calculated without spin–orbit coupling, which would split Rb 4p.", "The remaining notes are on the crystal's structure and ground state.", "The gap of a halide in r²SCAN is typically 25 to 35% too narrow, by our tests."], "caution": "Some of these results are doubtful; see the notes after them.", "values": {"filled_shells": {"Rb 4p": {"electrons_per_atom": 6.0, "centre_eV": -6.84, "lower_mark_eV": -6.9, "upper_mark_eV": -6.8}, "Cd 4d": {"electrons_per_atom": 10.0, "centre_eV": -4.24, "lower_mark_eV": -5.1, "upper_mark_eV": -1.4}, "F 2p": {"electrons_per_atom": 5.7, "centre_eV": -1.54, "lower_mark_eV": -3.8, "upper_mark_eV": -0.4}}, "shares_within_0.3_eV_of_the_valence_band_top_percent": {"F 2p": 85, "Cd 4d": 13, "the rest": 1}, "shares_within_0.3_eV_of_the_conduction_band_bottom_percent": {"F 2p": 6, "the rest": 94}, "shares_of_the_highest_filled_state_percent": {"F 2p": 82, "Cd 4d": 17, "the rest": 1}, "shares_of_the_lowest_empty_state_percent": {"F 2p": 5, "the rest": 95}}, "structure": {"cell": {"a": 10.397}, "sites": [["Rb", "4a", 0.0563, 0.0563, 0.0563], ["Rb", "4a", 0.2945, 0.2945, 0.2945], ["Cd", "4a", 0.5773, 0.5773, 0.5773], ["Cd", "4a", 0.8352, 0.8352, 0.8352], ["Be", "12b", 0.0258, 0.7399, 0.1249], ["F", "12b", -0.0038, 0.6011, 0.167], ["F", "12b", 0.0092, 0.8303, 0.242], ["F", "12b", 0.0228, 0.9288, 0.7877], ["F", "12b", 0.0708, 0.164, 0.7507]], "relaxed_in": "r²SCAN", "starting_structure": "a measured one from the Crystallography Open Database"}, "ground_state": {"method": "r²SCAN", "program": "our DFT code", "energy_above_hull_meV_per_atom": 7, "magnetic_order": "none"}, "notes_on_the_results": {"notes": ["The highest energy at which Rb 4p holds most of the states is −6.76 eV, and the next band begins 1.50 eV above that.", "The rest of the states lies in shells that aren't named, such as most elements' outer s, or in no orbital, as between the atoms. At the conduction-band bottom it is so large that the named shells are a poor description. Most metals' empty p shells aren't projected on, so their neighbours' counts and shares take in part of that weight."]}, "run_times": {"this_property": ["Our DFT code, r²SCAN single point with density of states (76 atoms, 3×3×3 k-mesh, 6×6×6 k-mesh for the density of states): 4.0 min on 16 vCPUs (AMD EPYC)."]}}